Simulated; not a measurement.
{"step": "TiF2* → TiF* + F*", "face": "γ-TiAl(110)", "about": "Part of a network of reactions for the thermal atomic layer deposition of TiAl on itself. The slab was cut from the crystal at rev-vdW-DF2's lattice (a = 2.808, c = 4.064 Å), and is 8.4 Å thick, with its lowest 57% of atoms held and Al outermost. Its indices are those of the usual four-atom cell, whose a is √2 times that one. In rev-vdW-DF2 it had the lowest surface energy, by only 1 to 3%, of 8 endings of 5 low-index faces that aren't polar, each in its smallest cell, at chemical potentials midway between those of the film's equilibria with its two neighbouring solids. In rev-vdW-DF2's tests of this slab with Cl, CO and an adatom, a finer k-mesh than the energies' moved an energy of adsorption by up to 0.02 eV (1.3%), a wider cell (where the site was the same) by 0.02 eV (1.4%), and more held layers by 0.09 eV (6.0%), where the percentages are of those energies' mean size. The film is taken to be this form of the crystal, though it may grow in another, or be amorphous. The clean slab has no moment in rev-vdW-DF2, but r²SCAN+rVV10 has a magnetic state that is 5 meV an atom lower, which isn't used.", "method": "Plane-wave PAW DFT in our DFT code. rev-vdW-DF2 made the structures and vibrations, from starts that learned potentials proposed, and r²SCAN+rVV10, optB88-vdW and RPBE are single points on those structures. optB88-vdW is close kin to rev-vdW-DF2, so their agreement shows little, and RPBE has no dispersion, so it binds large fragments too weakly. A star marks what is adsorbed. Each fragment is alone in its cell on a clean face, where a film that grows is crowded and rough. Energies are electronic, with no zero-point energy unless they say so. The slab is Al48Ti36, with its lowest 48 atoms held, in a cell of 1.37 nm² by 25 Å, with a dipole correction. Its k-mesh is 2×2 shifted for structures and 3×3 for energies, which are extrapolated from a Gaussian smearing of 0.2 eV. Each energy had a search for lower electronic states. rev-vdW-DF2's also tested for a magnet, and the other methods have spin only where it found one. Wavenumbers are with the slab held still, so by the reduced mass the stretch of a bond to one of its atoms is too low, by up to about half where that atom is much the lighter. Reactants and products are each at their lowest found, and apart, from runs that aren't among those timed here. Atoms count as bonded within 1.22 times the sum of their covalent radii plus 0.1 Å, and hollows of different stacking aren't told apart.", "search": "The learned potential PET-MAD began 18 scans and 40 guesses with the bonds half made, and refined the lowest, which it also tried at 24 other places. Another learned potential climbed from 32 copies of the lowest tops. DFT tried 4 of the lowest paths, and a lower one may exist. Moves between sites and conformers are taken to be faster than the step. One calculator jumped between all these structures, which is the likely cause of any warning on its trajectory's energy.", "known_errors": ["Against 15 barriers of small molecules on Ru, Rh, Ir and NiAl, derived from measurements (three are those of functionals that match molecular beams, one of them RPBE), the mean absolute error was 0.41 eV (46% of the mean size) in rev-vdW-DF2, 0.50 (55%) in r²SCAN+rVV10, 0.35 (39%) in optB88-vdW and 0.16 (18%) in RPBE. On average rev-vdW-DF2 put the 7 from the gas 0.56 eV (77%) too low, the 5 splittings on the surface 0.29 eV (31%) too low and the 3 recombinations 0.28 eV (22%) too high. In rev-vdW-DF2, 29 differences between them of over 0.2 eV (0.87 on average) were 58% off, and 86% had the right sign. So rev-vdW-DF2 missed our pass mark (0.2 eV and 25%, with differences under 50% off and 85% right in sign). RPBE met it. Trends between faces are barely tested. No measured case had a halogen, a precursor or a large ligand, or was on Mo or a silicide.", "In all 26 whole reactions that were checked against tabulated enthalpies (of metal halides, carbonyls and RuO₄), all four methods put the way from the gaseous precursor to the film too far uphill, by a mean 1.6 to 1.9 eV a molecule (47% to 57% of the mean size). Their spread doesn't show this error, and how it's shared among the steps is unknown.", "A random 162 steps were searched again on PET-MAD alone, about three times as hard and from another seed. In rev-vdW-DF2 its top was over 0.1 eV lower (about 14% of a typical barrier) in 24, and that much higher in 11. Only 10 of the lower ones were converged saddles that lead to the products, and those were at most 0.5 eV lower.", "As a test of the program alone, VASP made r²SCAN+rVV10 single points on the same structures for 1099 steps of smaller fragments without spin. Its barriers differed from our DFT code's by a mean 0.004 eV (0.6% of their mean size), and by at most 0.03."], "outcome": "The top is a saddle that was converged on DFT's forces, with a negative curvature along its mode. DFT relaxations from its two sides gave the structures before and after it. Those could stop at 0.05 eV/Å, so either may be a shelf and no true minimum.", "top_above_the_reactants_eV": {"rev-vdW-DF2": 1.14, "r²SCAN+rVV10": 1.35, "optB88-vdW": 1.13, "RPBE": 1.11, "range": "0.24 eV, 20% of their mean size (0.22 eV without RPBE)"}, "reaction_energy_eV": {"rev-vdW-DF2": 0.84, "r²SCAN+rVV10": 0.99, "optB88-vdW": 0.85, "RPBE": 0.74, "range": "0.25 eV, 29% of their mean size (0.15 eV without RPBE)", "signs": "agree"}, "rates": {"about": "By transition-state theory, at kT/h over the highest in free energy of the top and the two sides, with no tunnelling, diffusion or count of equivalent paths. Where two fragments meet, a constant is per site, and is to be multiplied by both coverages. The adsorbate's atoms vibrate harmonically on a rigid slab, with imaginary modes and those under 50 cm⁻¹ raised to that, which understates the entropy of what is loosely bound.", "°C": [200, 300, 400], "forward": {"rev-vdW-DF2_zero_point_change_to_the_top_eV": -0.02, "rev-vdW-DF2_prefactor_over_the_top_at_300_°C_per_s": "8.1e+12", "log10_rate_constant_per_s": {"rev-vdW-DF2": [0.9, 3.1, 4.5], "r²SCAN+rVV10": [-1.2, 1.2, 3.0], "optB88-vdW": [1.1, 3.2, 4.6], "RPBE": [1.3, 3.4, 4.8], "range": [2.5, 2.2, 1.8], "range_without_RPBE": [2.3, 2.0, 1.6]}}, "backward": {"rev-vdW-DF2_zero_point_change_to_the_top_eV": -0.01, "rev-vdW-DF2_prefactor_over_the_top_at_300_°C_per_s": "9.7e+11", "log10_rate_constant_per_s": {"rev-vdW-DF2": [8.8, 9.4, 9.8], "r²SCAN+rVV10": [8.2, 8.8, 9.3], "optB88-vdW": [9.1, 9.6, 9.9], "RPBE": [8.1, 8.8, 9.3], "range": [1.0, 0.8, 0.6], "range_without_RPBE": [0.9, 0.8, 0.6]}}}, "in_rev-vdW-DF2": {"apart": {"TiF2*": "Ti to 4 Al and 1 Ti; F to 1 Al (×2)", "TiF*": "Ti to 4 Al and 1 Ti", "F*": "F to 2 Al"}, "along_the_path": {"before": {"eV_against_the_top_on_the_structures_mesh": -0.8, "parting_Ti1–F3_Å": 1.99, "bonded": "Ti to 4 Al and 1 Ti; F to 1 Al (×2)"}, "top": {"eV_against_the_top_on_the_structures_mesh": 0.0, "parting_Ti1–F3_Å": 3.13, "bonded": "Ti to 4 Al and 1 Ti; F to 1 Al (×2)"}, "after": {"eV_against_the_top_on_the_structures_mesh": -0.17, "parting_Ti1–F3_Å": 3.62, "bonded": "Ti to 4 Al and 1 Ti; F to 1 Al; F to 2 Al"}}, "at_the_top": {"bonds_to_the_slab_Å": {"Ti1–Ti(s)": [2.46], "Ti1–Al(s)": [2.73, 2.74, 2.81, 2.83], "F2–Al(s)": [1.89], "F3–Al(s)": [1.78]}, "own_bonds_Å": {"Ti1–F2": 2.0}, "bader_charge_e": -1.08, "bader_charges_e": {"Ti1": 0.73, "F2": -0.87, "F3": -0.95}, "work_function_eV": {"clean": 4.29, "with_it": 4.32}, "d_band_centre_of_the_bonded_atoms_when_clean_eV": 1.13, "moment_of_the_cell_μB": 0.64, "largest_move_of_a_slab_atom_Å": 0.18, "wavenumbers_cm-1": "146i 92 118 134 169 199 272 434 443", "structure_Å": "Ti1 0.00 0.00 1.12; F2 1.39 -1.23 1.88; F3 -2.00 -2.38 1.55; Ti(s) 0.01 -0.06 -1.34; Al(s) 2.07 -1.49 0.14; Al(s) -2.23 -1.39 0.09; Al(s) 2.07 1.40 -0.01; Al(s) -2.23 1.33 0.04"}}, "doubts": ["Some of these results are doubtful; see the notes after them."], "notes_on_the_results": {"doubts": ["TiF2* has a moment, but r²SCAN+rVV10 would make the whole slab a magnet. So that method ran without spin, and its energy includes rev-vdW-DF2's change with spin, of -0.01 eV.", "TiF2* has a moment in RPBE that differs from rev-vdW-DF2's by over 2 μB, so that energy may include the slab's own magnetism.", "TiF* has a moment, but r²SCAN+rVV10 would make the whole slab a magnet. So that method ran without spin, and its energy includes rev-vdW-DF2's change with spin, of -0.01 eV.", "TiF* has a moment in RPBE that differs from rev-vdW-DF2's by over 2 μB, so that energy may include the slab's own magnetism.", "The top has a moment, but r²SCAN+rVV10 would make the whole slab a magnet. So that method ran without spin, and its energy includes rev-vdW-DF2's change with spin, of -0.05 eV.", "The top has a moment in RPBE that differs from rev-vdW-DF2's by over 2 μB, so that energy may include the slab's own magnetism."]}, "run_times": ["a search for a fragment's poses with the learned potential PET-MAD (87 atoms): 379 s on 16 vCPUs (AMD EPYC).", "a search for a step's saddles with the learned potential PET-MAD (87 atoms): 1,076 s on 16 vCPUs (AMD EPYC).", "rev-vdW-DF2 search for a saddle and its ends in our DFT code, with the learned potential PET-MAD choosing the steps, 2 runs (87 atoms): 482 to 1,017 s each on 16 vCPUs (AMD EPYC).", "rev-vdW-DF2 relaxation of a slab in our DFT code (84 atoms): 24 s on 16 vCPUs (AMD EPYC).", "rev-vdW-DF2 single point on a slab in our DFT code, with a search for lower electronic states, 4 runs (84 to 87 atoms): 22 to 260 s each on 16 vCPUs (AMD EPYC).", "r²SCAN+rVV10 single point on a slab in our DFT code, with a search for lower electronic states, 2 runs (84 to 87 atoms): 85 to 116 s each on 16 vCPUs (AMD EPYC).", "optB88-vdW single point on a slab in our DFT code, with a search for lower electronic states, 2 runs (84 to 87 atoms): 35 to 222 s each on 16 vCPUs (AMD EPYC).", "RPBE single point on a slab in our DFT code, with a search for lower electronic states, 2 runs (84 to 87 atoms): 26 to 560 s each on 16 vCPUs (AMD EPYC, Intel Xeon).", "searches for saddles and their ends with a learned potential, and not DFT (87 atoms): 18 s on one shared H100.", "rev-vdW-DF2 force constants of an adsorbate by finite differences in our DFT code (87 atoms): 423 s on 16 vCPUs (AMD EPYC)."]}